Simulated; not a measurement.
{"film": "amorphous Ga–Zn oxide (Ga:Zn = 1:5)", "atoms_in_a_cell": {"Ga": 12, "Zn": 60, "O": 78}, "method": "Plane-wave PAW calculations in our DFT code, on periodic amorphous cells of about 72 metal atoms, which a learned potential quenched and r²SCAN relaxed. The other methods are single points there, and the nuclei are at rest. DD-PBE0 has 1/ε∞ of exact exchange, and HISS is a double range-separated hybrid. DD-RSH-CAM has Thomas and Fermi's range here, counting the d shells, which isn't fitted to ε(q) as the published method's is. In the gaps that share is 0.288 and that range 1.29 Å⁻¹, while for ε∞ DD-PBE0's share is 1.11 over r²SCAN's ε∞ of the cell. The structures are from the one k-point (¼, ¼, ¼), and the levels and masses from a 2×2×2 mesh that includes Γ. Permittivities are by perturbation theory, with the field on a shifted 2×2×2 mesh. The middle of the smooth cutoff is at 540 eV, or 510 in the hybrids and 570 in TASK, and the ageing's trials were at 330.", "film's_making": "The film is modelled by 7 cubic, periodic and stoichiometric cells of 150 atoms, with no surface and no hydrogen of their own. A learned potential cooled each from a melt, at 30 K/ps from 1,900 to 700 K, at no pressure. Most compositions were cooled more slowly, but those like this one then tend to crystallise. 1 more of this film's cells was dropped for beginning to crystallise. r²SCAN relaxed the cells to zero pressure, though a cube keeps a shear stress of about 1 GPa, and aged them: it put a vacancy (neutral, and +2) or a proton at each O, or a hydride beside each metal atom, relaxed, undid that and relaxed again, and kept any form that was over 0.04 eV lower with no O–O or metal–metal bond. A wider search can still find lower ones. A sputtered or ALD film isn't made so, and its structure may differ.", "definitions": "The gap is from the highest filled level to the lowest empty one. The former is a localised tail state, so it isn't a Tauc gap. An edge's zero is the electrostatic potential within 0.5 Å of the O nuclei, less the free atom's, as a mean. It depends on the PAW datasets, so only changes between films in one method mean anything. Those aren't band offsets, since the zero moves with O's neighbours, as a core level does. The mass is the mean of three at the conduction band's minimum, with no carriers. The ions' part is harmonic and at fixed strain, and one soft mode can raise it greatly, so a film's is its cells' median. A metal atom is bonded to each O within 2.65 Å for In, 2.4 for Ga and 2.5 for Zn. The number of atoms that a state is spread over is the inverse of the sum of their shares' squares. Bragg strength is the mean of the three largest |⟨exp(ik·r)⟩|², and crystal-like atoms are counted by Steinhardt's q₆, each for the more ordered of the cations and the anions. A cell that passed 0.35 or 25% was dropped.", "known_errors": "In one cell of InGaZnO₄, Γ alone gave gaps within 0.05 eV (1.1%) of this mesh's in r²SCAN, TASK, HSE06, PBE0, DD-RSH-CAM and G₀W₀, and finer meshes raised r²SCAN's ε∞ by 0.4%. G₀W₀'s gap there, at Γ, was 21% wider from HSE06 than from r²SCAN. Before any ageing, eight cells of InGaZnO₄ that were three times as large had mean gaps at Γ 11 ± 4% narrower in r²SCAN and 7 ± 2% in HSE06 than eight of this size (with standard errors). So the gap isn't converged in size, probably since a larger cell holds a deeper tail state. In r²SCAN those cells were 1.3 ± 0.8% denser, and their mean bonds 0.1 to 0.2% longer. For ten cells drawn at random across the films, r²SCAN in VASP (at 600 eV, with its own PAW datasets) gave gaps at Γ 1.2 to 2.7% narrower than our DFT code's, and pressures of 0.8 to 1.1 GPa, which our DFT code's stiffnesses turn into 0.8 to 1.2% more volume. With harder datasets, at 750 eV and Γ alone, one of them had −0.6 GPa.", "lab_check": "Against measured films, r²SCAN's densities of InGaZnO₄, In₂O₃ and Ga₂O₃ were 2.3% off and the peaks of six bond lengths 0.9% (root mean squares), within our bars of 5 and 2%. Ten measured gaps, of eight compositions from In:Ga:Zn 1:0:1 to Ga₂O₃, were compared with the nearest of ours. On average HSE06's were 21% too narrow, which misses our bar of 15%, r²SCAN's 56%, TASK's 25% and those of G₀W₀ on r²SCAN 6%, while HISS's were 8% too wide, DD-PBE0's 9% and DD-RSH-CAM's 34%. A measured gap is an extrapolated onset, which leaves out the tail states that set these. HSE06's changes with composition were off by 18% of the measured changes (0.14 eV), within our bar of 50%. With no bar set, for InGaZnO₄ and Ga₂O₃ the root of DD-PBE0's ε∞ was 3 to 5% under the refractive index at 620 to 980 nm, and that ε∞ with the ions' part was 1 and 10% over the static permittivity. The masses and edges weren't checked.", "cell": 4, "structure_in_r²SCAN": {"cube's_side_Å": 12.4633, "positions_Å": ["Ga 2.275 0.054 11.763", "Ga 3.287 5.774 11.991", "Ga 9.472 1.178 10.544", "Ga 5.785 7.890 6.792", "Ga 2.711 5.134 8.834", "Ga 8.156 4.089 11.125", "Ga 4.262 8.251 1.750", "Ga 5.645 10.737 8.631", "Ga 6.943 11.670 11.531", "Ga 5.459 3.231 12.125", "Ga 10.493 4.392 4.436", "Ga 6.912 8.191 3.993", "Zn 3.965 7.631 9.207", "Zn 12.252 6.902 4.263", "Zn 7.065 1.940 9.415", "Zn 11.827 1.997 8.860", "Zn 7.401 1.570 1.266", "Zn 1.472 9.545 2.242", "Zn 5.356 9.311 11.398", "Zn 4.115 0.326 6.660", "Zn 9.910 3.793 1.410", "Zn 0.223 9.697 11.562", "Zn 10.830 7.684 8.961", "Zn 10.721 9.832 1.181", "Zn 9.264 9.393 11.133", "Zn 3.176 8.091 4.876", "Zn 9.583 7.021 3.007", "Zn 2.713 2.157 4.569", "Zn 2.402 6.335 2.724", "Zn 0.467 4.931 0.978", "Zn 1.538 3.232 10.982", "Zn 11.805 4.904 7.468", "Zn 3.154 9.891 7.363", "Zn 10.169 12.069 5.768", "Zn 0.644 9.346 8.536", "Zn 11.135 4.745 10.839", "Zn 1.698 0.210 2.045", "Zn 1.682 4.991 5.406", "Zn 0.511 6.706 10.402", "Zn 2.721 2.779 1.174", "Zn 8.658 2.044 3.950", "Zn 5.567 0.659 3.983", "Zn 11.938 7.328 1.061", "Zn 10.286 0.420 1.565", "Zn 12.461 2.412 2.759", "Zn 12.077 2.234 5.813", "Zn 4.035 1.997 9.478", "Zn 7.429 5.005 4.855", "Zn 10.584 8.483 6.160", "Zn 9.515 9.821 3.791", "Zn 5.382 3.087 2.898", "Zn 4.730 5.335 4.779", "Zn 7.196 8.981 1.133", "Zn 12.001 11.887 3.555", "Zn 6.620 6.044 2.034", "Zn 7.393 0.264 6.778", "Zn 6.201 6.342 11.307", "Zn 9.177 6.763 12.315", "Zn 2.168 2.570 7.493", "Zn 2.030 12.146 9.007", "Zn 8.187 7.106 9.000", "Zn 11.510 11.961 10.840", "Zn 0.973 12.296 6.493", "Zn 12.035 1.985 12.333", "Zn 9.088 2.652 6.839", "Zn 5.438 10.544 5.059", "Zn 2.938 11.280 4.287", "Zn 6.075 5.195 8.046", "Zn 8.247 9.719 7.026", "Zn 1.262 7.238 7.057", "Zn 4.849 11.551 1.402", "Zn 5.558 2.720 6.367", "O 6.095 4.798 3.309", "O 4.619 2.590 1.161", "O 7.873 9.339 2.906", "O 8.868 3.745 5.150", "O 10.731 8.143 4.217", "O 11.482 5.793 9.190", "O 4.929 4.981 11.918", "O 7.239 2.125 7.507", "O 3.619 9.882 5.485", "O 5.620 7.620 2.800", "O 4.705 11.484 3.358", "O 10.050 7.903 1.238", "O 2.411 8.299 8.233", "O 1.544 1.688 12.300", "O 6.010 4.560 6.168", "O 7.270 6.959 0.487", "O 4.629 2.349 4.598", "O 6.700 9.122 5.606", "O 4.332 5.812 8.470", "O 2.535 3.382 9.357", "O 2.346 6.136 10.400", "O 11.835 3.394 1.180", "O 0.196 9.161 0.948", "O 7.282 11.119 7.888", "O 7.266 3.262 0.090", "O 9.239 1.990 2.002", "O 10.019 5.135 2.821", "O 1.356 10.875 7.733", "O 5.601 10.927 10.465", "O 5.807 12.320 5.753", "O 2.149 4.353 0.109", "O 12.383 8.524 10.101", "O 4.071 11.491 8.070", "O 0.950 1.158 8.035", "O 7.654 9.973 11.966", "O 3.016 5.015 3.965", "O 10.734 10.389 11.746", "O 6.409 0.006 0.615", "O 10.712 0.471 9.383", "O 1.426 5.301 7.491", "O 12.201 0.603 1.963", "O 0.928 11.445 10.968", "O 2.873 8.503 2.948", "O 3.159 0.502 10.266", "O 8.854 2.826 9.989", "O 12.043 8.161 7.348", "O 7.841 0.355 10.447", "O 3.286 6.865 0.993", "O 4.104 2.087 7.521", "O 12.084 3.050 10.561", "O 5.163 8.970 8.156", "O 10.481 0.829 12.080", "O 11.635 5.388 5.498", "O 12.141 6.080 12.039", "O 5.562 2.513 10.439", "O 1.521 7.076 5.148", "O 6.880 1.742 3.146", "O 8.888 0.963 5.658", "O 5.156 9.586 0.861", "O 0.463 6.316 2.439", "O 4.808 7.616 10.934", "O 10.404 11.111 2.598", "O 2.571 0.325 5.469", "O 2.951 11.810 0.841", "O 1.942 2.040 2.783", "O 1.305 11.109 3.289", "O 1.424 3.062 5.760", "O 9.345 8.318 7.771", "O 4.715 7.134 5.543", "O 7.007 6.814 7.588", "O 11.005 3.014 7.326", "O 11.923 0.190 5.363", "O 9.571 4.824 12.090", "O 9.629 10.274 5.697", "O 9.289 7.617 10.499", "O 7.319 5.353 10.020", "O 7.967 6.712 4.084", "O 11.232 2.733 4.154"], "greatest_shear_stress_from_being_held_cubic_GPa": 2.0}, "network_in_r²SCAN": {"percent_of_atoms_by_their_number_of_bonds": {"Ga": {"4": 100}, "Zn": {"3": 7, "4": 88, "5": 5}, "O": {"3": 32, "4": 68}}, "bonds'_quartiles_Å": {"Ga–O": [1.832, 1.845, 1.869], "Zn–O": [1.936, 1.975, 2.032]}, "percent_of_linked_polyhedra_that_share": {"a corner": 89, "an edge": 11, "a face": 0}, "radius_of_a_cell's_widest_void_to_the_nuclei_Å": 2.7, "Bragg_strength": 0.15, "percent_of_crystal-like_atoms": 0, "mean_Bader_charges_e": {"Ga": 1.93, "Zn": 1.29, "O": -1.29}}, "edge_states_in_HSE06": {"highest_filled": {"atoms_that_it_is_spread_over": 18, "percent_on": {"Ga": 1, "Zn": 21, "O": 79}}, "lowest_empty": {"atoms_that_it_is_spread_over": 138, "percent_on": {"Ga": 7, "Zn": 48, "O": 45}}}, "warnings_on_these_values": ["permittivities: soft_polar_mode"], "values": {"gap, in eV": {"r²SCAN": 1.33, "TASK": 2.36, "HSE06": 2.53, "HISS": 3.41, "DD-PBE0": 3.6, "DD-RSH-CAM": 4.44, "G₀W₀ on r²SCAN": 3.07}, "valence edge against a reference at the O atoms, in eV": {"r²SCAN": -9.96, "TASK": -10.45, "HSE06": -10.84, "HISS": -11.84, "DD-PBE0": -11.53, "DD-RSH-CAM": -12.41}, "conduction edge against a reference at the O atoms, in eV": {"r²SCAN": -8.63, "TASK": -8.09, "HSE06": -8.31, "HISS": -8.44, "DD-PBE0": -7.93, "DD-RSH-CAM": -7.98}, "electron's effective mass, in m₀": {"r²SCAN": 0.246, "TASK": 0.311, "HSE06": 0.286}, "optical permittivity ε∞": {"r²SCAN": 3.9, "DD-PBE0": 3.38}, "ions' part of the static permittivity": {"r²SCAN": 8.4}, "density, in g/cm³": {"r²SCAN": 5.15}, "mean Ga–O bond, in Å": {"r²SCAN": 1.851}, "mean Zn–O bond, in Å": {"r²SCAN": 1.992}, "mean number of bonds of Ga": {"r²SCAN": 4.0}, "mean number of bonds of Zn": {"r²SCAN": 3.98}, "mean number of bonds of O": {"r²SCAN": 3.68}}, "ageing_in_r²SCAN": {"trials": 306, "of_which_lowered_the_cell": 0, "lower_forms_taken": 0, "each_cell's_fall_in_energy_eV": [0.0], "like_trials_afterwards_at_random_sites": 24, "falls_of_over_0.04_eV_in_those": []}, "note_on_the_runs": "A run of the ageing, or of its test, holds dozens to hundreds of relaxations, of which only the longest gives the steps and atoms below. A figure in a warning there is one run's.", "run_times": ["anneals by molecular dynamics, and relaxations with a learned potential, and not DFT, 5 runs (150 atoms): 112 to 1,038 s each on one shared H100.", "r²SCAN relaxation of the atoms and the volume, in our DFT code (150 atoms): 55 s on 16 vCPUs (AMD EPYC).", "r²SCAN relaxations that age the cell, in our DFT code (151 atoms): 807 s on one H200.", "permittivities by perturbation theory, in r²SCAN and then DD-PBE0, in our DFT code (150 atoms): 137 s on one H200.", "single points in r²SCAN, TASK, HSE06, HISS, DD-PBE0, DD-RSH-CAM, with the search for lower states, in our DFT code (150 atoms): 137 s on one H200.", "G₀W₀ on r²SCAN, in our DFT code (150 atoms): 41 s on one H200.", "effective masses by perturbation theory, in r²SCAN, TASK and HSE06, in our DFT code (150 atoms): 21 s on one H200.", "r²SCAN relaxations that test the cell's ageing, in our DFT code (149 atoms): 91 s on one H200."]}